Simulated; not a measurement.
{"formula": "Ca2NiCoN2", "space_group": "Pmmm", "property": "a calculation that gave no result", "of": {"calculation": "the phonons' Boltzmann equation", "settings": {"functional": "r2SCAN", "temperature": 300, "grain": 100}}, "method": {"name": "the phonons' Boltzmann equation, for the crystal as relaxed in r²SCAN", "program": "dft"}, "notes": ["The remaining notes are on the crystal's structure and ground state.", "r²SCAN can choose the wrong magnetic order, or give one to a crystal that really has none."], "caution": "The crystal's structure or ground state is in some doubt; see the notes after the results.", "structure": {"cell": {"a": 3.55, "b": 3.547, "c": 7.036}, "sites": [["Ca", "2q", 0, 0, 0.2486], ["Ni", "1f", 0.5, 0.5, 0], ["Co", "1h", 0.5, 0.5, 0.5], ["N", "1b", 0.5, 0, 0], ["N", "1g", 0, 0.5, 0.5]], "relaxed_in": "r²SCAN", "starting_structure": "a calculated one from the Open Quantum Materials Database"}, "ground_state": {"method": "r²SCAN", "program": "dft", "energy_above_hull_meV_per_atom": 0, "magnetic_order": "antiferromagnetic"}, "notes_on_the_results": {"notes": ["The conductivity isn't settled, since in 5 of the 20 pairs of displaced supercells the electrons settled with other magnetic moments than the crystal's at rest.", "The remaining notes are on the crystal's structure and ground state.", "In its magnetic order, a distortion shifts atoms by up to 0.01 Å, which is averaged out in the structure that is given.", "Calculated moments can open a gap as narrow as this crystal's in one that is really a metal, as r²SCAN's do in TaSe₂, though a real gap may also be wider."]}, "run_times": {"this_calculation": ["Drawing of randomly displaced supercells: 2 s on 4 vCPUs (AMD EPYC).", "r²SCAN single point, 42 runs (spin-polarised): from 4.5 min (72 atoms, 3×3×3 k-mesh) to 48 min (120 atoms, 48 k-points) on 16 vCPUs (AMD EPYC), summing to 11 h.", "r²SCAN single point (120 atoms, 48 k-points, spin-polarised): 24 min on 32 vCPUs (AMD EPYC).", "r²SCAN single point, unfinished (120 atoms, 16 k-points, spin-polarised): 5.0 h on 16 vCPUs (AMD EPYC).", "Together these used 264 vCPU-hours."]}}